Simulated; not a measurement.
{"subject": "Diffusion of one Co adatom on one layer of pseudomorphic Co on Ru(0001)", "series": ["Adatoms on one layer of pseudomorphic Co on Ru(0001), in which the adatom changes", "Co adatoms on Ru(0001), with a pseudomorphic cap beneath them, in which the cap changes"], "substrate": "The cell has Co₁₆Ru₄₈ and one adatom, in 10.76 × 10.76 Å at 60°, and is 21.9 Å high. It was cut from the hcp crystal (a = 2.691 Å in PBEsol, and r²SCAN+rVV10's c/a of 1.577), with close-packed rows along x, and its lowest 32 atoms are held. The added element's arrangement is a chosen model, begun on the sites that continue the metal's own stacking, and wasn't compared with others, such as mixed, clustered or misfitted ones. In PBEsol the slab's moments of over 0.3 μB are all parallel. The clean slab was relaxed in each semilocal method, also from one random shake, which found nothing lower by over 0.02 eV. No other reconstruction was tried, whatever the real face does.", "method": {"PBEsol": "Plane-wave PAW in the DFT code, with a cutoff of 420 eV (the middle of a smooth one), 3 × 3 k-points centred on Γ, Gaussian smearing of 0.15 eV extrapolated to zero, and a dipole correction. Spin is collinear, with a free moment. Each site and saddle is converged to 0.03 eV/Å on DFT's own forces, and each saddle's DFT curvature along its path is negative or nearly zero, unless a doubt says otherwise. Forces had an SCF tolerance of 1e-6 eV an atom, which is looser than the default. Each energy had the default, and the program's search for lower electronic states. In a magnetic slab that search keeps the order of the slab's moments. Its search took in a site that another search had found, and that proved lower in this method.", "r²SCAN+rVV10": "Converged in the same way at its own lattice constant (+0.2%), with a cutoff of 510 eV. PBEsol's points didn't give its barriers, so it had a search of its own, from those paths.", "RPBE": "Converged in the same way at its own lattice constant (+1.6%), with a cutoff of 420 eV. Its points began at PBEsol's, and it had no search of its own for other sites or paths.", "search": "The learned potential PET-OMat-S v1.0.0, corrected to this case's 21 PBEsol points, proposed the structures. From 6 unlike places it found 3 sites and traced 3 paths between sites, and 6 exchanges with one surface atom, of which DFT followed the lowest if it came within about 0.6 eV of the hops. Every energy here is DFT's, but which sites a saddle joins, and the stability of each point in other directions, rest on that corrected potential.", "left_out": "The energies have no zero-point or thermal part, and no spin–orbit coupling. The cell is neutral, and the surface has no defects but those named."}, "known_errors": ["No measurement on a strained, capped, alloyed or partly covered metal was compared. Against 87 measured barriers on flat faces, mostly of metals, r²SCAN+rVV10's median error is 26% (0.08 eV), more often too high than too low, which misses our mark of 20%. Between cases that share an adatom or a substrate and differ by over 0.1 eV, it has the right order in 169 of 186 pairs, with a mean error of 47% of the mean difference. The measurements have errors too, and those of different laboratories sometimes differ severalfold. On the 67 that all three have, the median errors are 25% in r²SCAN+rVV10, 26% in PBEsol and 19% in RPBE.", "Against 26 measured adsorption energies of metal atoms, nearly all on metals, r²SCAN+rVV10's median error is 26% (0.53 eV; always guessing the measured median gives 15%), and it binds too strongly in 21. That misses our mark of 10%.", "A harder search from other starts, begun on another potential, was made for 24 random cases of this sort. It changed none of 31 barriers by over 0.03 eV, and 2 more had a value in only one of the searches. Rearranged structures are only met by chance, and it met one over 0.1 eV below the usual search's lowest in 1 of those cases. In one its lowest site was 1.6 eV (20%) higher.", "In 15 random cases on flat metals, two more layers with a finer k-mesh and more vacuum changed barriers by a mean of 0.01 eV (2% of their mean size) and at most 0.03 eV, and adsorption energies by a mean of 0.04 eV (1% or less of their mean size) and at most 0.14 eV. In 1 case the larger cell gave no barrier. In one more the two cells' lowest sites were unlike structures, 2.8 eV apart.", "In 11 random cases on flat metals, a wider cell changed barriers by a mean of 0.01 eV (3% of their mean size) and at most 0.07 eV, and adsorption energies by a mean of 0.04 eV (1% of their mean size) and at most 0.11 eV. In one more the two cells' lowest sites were unlike structures, 1.1 eV apart."], "meanings": "An adsorption energy is from the clean slab and the free atom, and is negative where the atom binds. A barrier for hopping is the highest saddle on the lowest route that was found from the adatom's lowest site to a copy of it, less that site's energy. A structure counts as rearranged, and not as a site, if an atom of the slab has left its place, or if the adatom lies over 2 Å below where it would touch the slab from above (by covalent radii). In an exchange the adatom takes a surface atom's place, and that atom becomes the adatom. Its barrier also counts from the lowest site.", "doubts": ["Some of these results are doubtful; see the notes after them."], "energies_eV": {"barrier for hopping, in the easiest direction": {"PBEsol": 0.178, "r²SCAN+rVV10": 0.318, "RPBE": 0.12}, "barrier for exchange with a surface atom": {"PBEsol": 0.417, "r²SCAN+rVV10": 0.667, "RPBE": 0.618}, "adsorption energy": {"PBEsol": -4.901, "r²SCAN+rVV10": -4.21, "RPBE": -3.569}}, "agreement_between_methods": ["The barrier for hopping spans 0.198 eV among these 3 methods, or 96% of their mean size.", "The adsorption energy spans 1.332 eV among these 3 methods, or 32% of their mean size.", "Of the easiest hop and exchange, the easiest hop is lower in PBEsol, r²SCAN+rVV10 and RPBE.", "They agree on the sign of each energy that more than one of them gives."], "rates_per_second": {"about": "At 25, 100, 250 and 400 °C, for crossing one copy of that saddle from the site that its barrier counts from, by transition-state theory with no tunnelling or recrossing. Every method takes PBEsol's prefactors, which treat the adatom alone, on a held slab, as a quantum harmonic oscillator. The prefactors haven't been checked against measurements, and an error of 0.1 eV in a barrier changes a rate 49-fold at 25 °C and 5.6-fold at 400 °C.", "hopping, in the easiest direction": {"prefactor": "4.7e12, 4.7e12, 4.6e12, 4.6e12 (from vibrations of 4.6, 5.9 and 5.9 THz at the site, and 5.6 and 6.3 THz across the saddle)", "note": "The barrier is under 3 kT from 250 °C in RPBE. The motion is then no longer by separate hops, and the rate is only a scale.", "PBEsol": "4.6e9, 1.8e10, 9.0e10, 2.2e11", "r²SCAN+rVV10": "2.0e7, 2.4e8, 4.0e9, 1.9e10", "RPBE": "4.4e10, 1.1e11, 3.2e11, 5.9e11", "fastest_over_slowest": "2.2e3, 4.7e2, 81, 30"}, "exchange with a surface atom": {"prefactor": "4.7e12, 4.7e12, 4.6e12, 4.6e12 (assumed to be that for hopping in the easiest direction, so these rates may be tenfold off or more)", "PBEsol": "4.2e5, 1.1e7, 4.5e8, 3.5e9", "r²SCAN+rVV10": "2.5e1, 4.6e3, 1.7e6, 4.7e7", "RPBE": "1.7e2, 2.1e4, 5.2e6, 1.1e8", "fastest_over_slowest": "1.7e4, 2.4e3, 2.6e2, 74"}}, "routes_in_PBEsol": {"barrier for hopping, in the easiest direction": "Routes of this height span the whole plane. On the corrected potential one of them has 1 move, of 2.7 Å, and advances by (1.4, -2.3) Å.", "barrier for exchange with a surface atom": "On the corrected potential the Co atom that is pushed out ends 3.1 Å from where the adatom was."}, "sites_and_saddles_in_PBEsol": {"lowest site": {"place": "an hcp hollow (above an atom of the second layer)", "nearest_neighbours_A": "3 Co at 2.17, 1 Ru at 2.75", "height_over_the_clean_slab's_outermost_atom_A": 0.89, "most_displaced_atom_of_the_slab": "Co, by 0.44 Å", "adatom's_Hirshfeld_moment_muB_along_the_top_layer's": 1.85, "change_in_the_work_function_eV": 0.08, "atoms_around_the_adatom_A": "Co 0.00 0.00 0.00; Co 1.73 -1.00 -0.86; Co -1.73 -1.00 -0.86; Co 0.00 1.99 -0.86; Ru 0.00 0.00 -2.75; Co 2.68 1.55 -0.86; Co 0.00 -3.09 -0.86; Co -2.68 1.55 -0.86; Ru 2.71 0.01 -2.85; Ru 1.36 2.34 -2.85; Ru 1.34 -2.35 -2.85; Ru -1.34 -2.35 -2.85; Ru -1.36 2.34 -2.85; Ru -2.71 0.01 -2.85"}, "saddle of the hop": {"energy_over_the_lowest_site_eV": 0.178, "place": "0.2 Å from a bridge", "nearest_neighbours_A": "2 Co at 2.16, 1 Co at 2.45", "height_over_the_clean_slab's_outermost_atom_A": 1.44, "most_displaced_atom_of_the_slab": "Co, by 0.25 Å", "adatom's_Bader_charge_e": -0.01, "adatom's_Hirshfeld_moment_muB_along_the_top_layer's": 2.1, "change_in_the_work_function_eV": -0.15, "adatom's_rough_share_of_the_motion_along_the_path": 0.86, "atoms_around_the_adatom_A": "Co 0.00 0.00 0.00; Co 1.00 1.27 -1.43; Co -0.60 -1.50 -1.43; Co -1.76 1.02 -1.37; Co 2.13 -1.23 -1.38; Ru 0.87 -0.50 -3.37; Co -3.16 -1.29 -1.43; Co -0.46 3.39 -1.43; Ru -1.82 -0.51 -3.40; Ru -0.47 1.83 -3.40; Co 0.86 -3.63 -1.43; Co 3.57 1.07 -1.43"}, "saddle of the exchange": {"energy_over_the_lowest_site_eV": 0.417, "nearest_neighbours_A": "1 Co at 2.14, 1 Ru at 2.34, 2 Co at 2.36, 2 Ru at 2.70", "height_over_the_clean_slab's_outermost_atom_A": 0.07, "most_displaced_atom_of_the_slab": "Co, by 1.68 Å, with its neighbours 3 Co at 2.14 Å", "adatom's_Bader_charge_e": -0.06, "adatom's_Hirshfeld_moment_muB_along_the_top_layer's": 1.48, "change_in_the_work_function_eV": 0.15, "adatom's_rough_share_of_the_motion_along_the_path": 0.1, "atoms_around_the_adatom_A": "Co 0.00 0.00 0.00; Co -1.78 -1.03 0.58; Ru 0.94 0.54 -2.08; Co 2.35 -0.27 -0.06; Co 0.94 2.17 -0.06; Ru -0.44 -1.80 -1.96; Ru -1.78 0.51 -1.96; Co -1.78 2.07 -0.03; Co 0.91 -2.58 -0.03; Ru 2.25 -1.80 -2.01; Ru -0.44 2.85 -2.02; Co -1.78 -3.08 0.00; Co -3.56 0.00 0.00; Ru -3.12 -1.80 -1.96; Ru -0.43 -0.26 -4.11; Co 3.60 2.08 -0.08; Ru 2.25 2.86 -2.04; Ru 3.60 0.52 -2.04"}, "other site 1": {"energy_over_the_lowest_site_eV": 0.04, "place": "an hcp hollow (above an atom of the second layer)", "nearest_neighbours_A": "3 Co at 2.22", "height_over_the_clean_slab's_outermost_atom_A": 1.44, "most_displaced_atom_of_the_slab": "Co, by 0.15 Å", "adatom's_Bader_charge_e": 0.0, "adatom's_Hirshfeld_moment_muB_along_the_top_layer's": 2.13, "change_in_the_work_function_eV": -0.15, "atoms_around_the_adatom_A": "Co 0.00 0.00 0.00; Co 0.00 1.71 -1.42; Co 1.48 -0.85 -1.42; Co -1.48 -0.85 -1.42; Ru 0.00 0.00 -3.38; Co 2.69 1.55 -1.42; Co -2.69 1.55 -1.42; Co 0.00 -3.11 -1.42"}, "other site 2": {"energy_over_the_lowest_site_eV": 0.158, "place": "an fcc hollow (above no atom of the second layer)", "nearest_neighbours_A": "3 Co at 2.22", "height_over_the_clean_slab's_outermost_atom_A": 1.46, "most_displaced_atom_of_the_slab": "Co, by 0.15 Å", "adatom's_Bader_charge_e": 0.0, "adatom's_Hirshfeld_moment_muB_along_the_top_layer's": 2.04, "change_in_the_work_function_eV": -0.14, "atoms_around_the_adatom_A": "Co 0.00 0.00 0.00; Co 0.00 -1.70 -1.42; Co 1.47 0.85 -1.42; Co -1.47 0.85 -1.42; Co 2.67 -1.54 -1.44; Co -2.67 -1.54 -1.44; Co 0.00 3.08 -1.44; Ru 1.34 -0.77 -3.41; Ru -1.34 -0.77 -3.41; Ru 0.00 1.55 -3.41"}}, "in_the_other_searches": {"r²SCAN+rVV10": {"lowest site": {"place": "an hcp hollow (above an atom of the second layer)", "nearest_neighbours_A": "1 Co at 2.21, 2 Co at 2.22, 1 Ru at 2.84", "size_of_the_adatom's_moment_muB": 2.07}, "saddle of the easiest hop": {"place": "0.2 Å from an fcc hollow (above no atom of the second layer)", "nearest_neighbours_A": "1 Co at 2.23, 1 Co at 2.32, 1 Co at 2.38", "size_of_the_adatom's_moment_muB": 2.28}}}, "clean_surface": {"work_function_eV": {"PBEsol": 4.76, "r²SCAN+rVV10": 4.57, "RPBE": 4.39}, "top_layer's_d_band_centre_from_the_Fermi_level_eV": {"PBEsol": {"Co": -1.24}}, "largest_Hirshfeld_moment_of_an_atom_muB": {"PBEsol": 1.61, "r²SCAN+rVV10": 1.91, "RPBE": 1.73}}, "free_atom": {"moment_muB": {"PBEsol": 3.0, "r²SCAN+rVV10": 3.0, "RPBE": 3.0}}, "notes_on_the_results": {"doubts": ["The search in r²SCAN+rVV10 ended with a site or path that DFT hadn't converged and that might change a barrier.", "At the lowest site the atom lies at least partly within the top layer, so it is no ordinary adatom, and a hop's barrier includes its climb out.", "For the saddle of the hop and saddle of the exchange, the program warned in r²SCAN+rVV10 that it couldn't confirm the electronic state as the lowest.", "For the saddle of the hop, saddle of the exchange, other site 1 and other site 2, the program warned in RPBE that it couldn't confirm the electronic state as the lowest."]}, "run_times": ["r²SCAN+rVV10 relaxation of a bulk metal in the DFT code (2 atoms): 12 s on 8 vCPUs (AMD EPYC).", "r²SCAN+rVV10 relaxation of a clean slab (64 atoms): 1,597 s on 16 vCPUs (AMD EPYC).", "PBEsol relaxation of a bulk metal in the DFT code (2 atoms): 8 s on 8 vCPUs (AMD EPYC).", "PBEsol relaxation of a clean slab, 2 runs (64 atoms): 40 to 180 s each on 16 vCPUs (AMD EPYC).", "search for sites and paths on the learned potential PET-OMat-S v1.0.0 (65 atoms): 133 s on 8 vCPUs (AMD EPYC).", "PBEsol single points that steer the search in the DFT code, 5 runs (65 atoms): 177 to 1,025 s each on 16 vCPUs (AMD EPYC, Intel Xeon, Intel Xeon 6975P-C).", "search for sites and paths on the learned potential PET-OMat-S v1.0.0, corrected to the DFT points so far, 23 runs (65 atoms): 101 to 790 s each on 8 vCPUs (AMD EPYC, Intel Xeon).", "PBEsol points that settle a minimum, and its search for lower states, in the DFT code, 2 runs (65 atoms): 283 to 529 s each on 16 vCPUs (AMD EPYC, Intel Xeon).", "PBEsol points that settle a saddle, and its search for lower states, in the DFT code, 2 runs (65 atoms): 336 to 1,125 s each on 16 vCPUs (AMD EPYC, AMD EPYC 9755).", "PBEsol single point of a clean slab, with the search for lower states, in the DFT code (64 atoms): 219 s on 16 vCPUs (AMD EPYC).", "PBEsol states of a free atom in the DFT code (1 atoms): 26 s on 8 vCPUs (AMD EPYC).", "PBEsol single points for the adatom's vibrations in the DFT code, 2 runs (65 atoms): 225 to 274 s each on 16 vCPUs (AMD EPYC).", "r²SCAN+rVV10 single point of a clean slab, with the search for lower states, in the DFT code (64 atoms): 666 s on 16 vCPUs (AMD EPYC).", "r²SCAN+rVV10 states of a free atom in the DFT code (1 atoms): 152 s on 8 vCPUs (AMD EPYC).", "r²SCAN+rVV10 points that settle a minimum, and its search for lower states, in the DFT code, 3 runs (65 atoms): 2,186 to 2,788 s each on 16 vCPUs (AMD EPYC, Intel Xeon, Intel Xeon 6975P-C).", "r²SCAN+rVV10 points that settle a saddle, and its search for lower states, in the DFT code, 12 runs (65 atoms): 2,332 to 19,715 s each on 16 vCPUs (AMD EPYC, Intel Xeon, Intel Xeon 6975P-C).", "r²SCAN+rVV10 single points that steer the search in the DFT code, 7 runs (65 atoms): 496 to 5,146 s each on 16 vCPUs (AMD EPYC, Intel Xeon).", "search for sites and paths on the learned potential PET-OMat-S v1.0.0, corrected to the DFT points so far, 17 runs (65 atoms): 261 to 988 s each on 16 vCPUs (AMD EPYC, Intel Xeon).", "r²SCAN+rVV10 single points that steer the search in the DFT code, 18 runs (65 atoms): 20 to 57 s each on one H100.", "r²SCAN+rVV10 points that settle a saddle, and its search for lower states, in the DFT code, 46 runs (65 atoms): 76 to 402 s each on one H100.", "r²SCAN+rVV10 points that settle a minimum, and its search for lower states, in the DFT code, 2 runs (65 atoms): 99 to 104 s each on one H100.", "RPBE relaxation of a bulk metal in the DFT code (2 atoms): 8 s on 8 vCPUs (AMD EPYC).", "RPBE relaxation of a clean slab, 2 runs (64 atoms): 50 to 168 s each on 16 vCPUs (AMD EPYC).", "RPBE single point of a clean slab, with the search for lower states, in the DFT code (64 atoms): 189 s on 16 vCPUs (AMD EPYC).", "RPBE states of a free atom in the DFT code (1 atoms): 30 s on 8 vCPUs (AMD EPYC).", "RPBE points that settle a minimum, and its search for lower states, in the DFT code, 2 runs (65 atoms): 795 to 1,240 s each on 16 vCPUs (Intel Xeon).", "RPBE points that settle a saddle, and its search for lower states, in the DFT code, 2 runs (65 atoms): 560 to 688 s each on 16 vCPUs (Intel Xeon).", "PBEsol points that settle a minimum, and its search for lower states, in the DFT code (65 atoms): 44 s on one H100.", "RPBE points that settle a minimum, and its search for lower states, in the DFT code, 2 runs (65 atoms): 67 to 96 s each on one H100.", "PBEsol single points for the adatom's vibrations in the DFT code (65 atoms): 29 s on one H100."]}